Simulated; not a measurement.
{"formula": "Cu4AgZn8", "space_group": "I4/mmm", "property": "orbital make-up of the electronic states", "method": {"name": "r²SCAN, with Löwdin's projections of the states", "program": "our DFT code", "known_error": "In our tests on 61 crystals, our DFT code and VASP agreed within 0.05 eV on a centre and 1 point on a share nine times in ten, but another choice of orbitals often changes a share by 10 to 60% of itself, and typically moves a centre by 0.1 eV, or by 0.3 for an early metal's d and 0.7 for a metal's p."}, "notes": ["Our DFT code projects the states on free atoms' orbitals, made orthogonal by Löwdin's method, and our own script averages over energy, so counts and shares are approximate.", "A shell's centre is the mean energy of the middle 80% of its filled states, over all its element's atoms, and its marks are the means around their 10% and 90% points. Its count includes its share of the bonds, so a formally empty shell has one too.", "In our tests against measurement (in arXiv:1505.05245 and arXiv:2007.11150), r²SCAN put the d states of Zn and Cd 1.6 to 3.2 eV too high.", "Energies are from the Fermi level, and states are counted down to −12 eV, or −17 for Zn 3d. A shell may have gaps between its marks, so its centre is a mean and needn't be a level. Weight in a distant band can pull a mark far out, and the centre too.", "Densities of states are of both spins, and are converged to about 5%, except beside narrow peaks and in dips. Those at the Fermi level are averaged over about 0.1 eV, so beside a steep edge they take in its tail."], "caution": "Some of these results are doubtful; see the notes after them.", "structure": {"cell": {"a": 8.495, "c": 4.938}, "sites": [["Cu", "8f", 0.25, 0.25, 0.25], ["Ag", "2a", 0, 0, 0], ["Zn", "8i", 0.3389, 0, 0], ["Zn", "8j", 0.285, 0.5, 0]], "relaxed_in": "r²SCAN", "starting_structure": "a calculated one from the Alexandria database"}, "values": {"filled_shells": {"Cu 3d": {"electrons_per_atom": 9.8, "centre_eV": -3.49, "lower_mark_eV": -4.7, "upper_mark_eV": -2.6}, "Ag 4d": {"electrons_per_atom": 9.9, "centre_eV": -4.85, "lower_mark_eV": -5.8, "upper_mark_eV": -3.8}, "Zn 3d": {"electrons_per_atom": 10.0, "centre_eV": -7.71, "lower_mark_eV": -8.2, "upper_mark_eV": -7.1}}, "states_at_the_fermi_level_per_eV_per_atom": 0.19, "mean_states_per_eV_per_atom_in_ranges_from_the_fermi_level": {"−1.5 to 0 eV": 0.29, "−0.3 to 0 eV": 0.24, "0 to 0.3 eV": 0.16, "0 to 1.5 eV": 0.21}, "shares_at_the_fermi_level_percent": {"Cu 3d": 8, "Zn 3d": 1, "Ag 4d": 1, "the rest": 89}, "states_at_the_fermi_level_per_eV_per_atom_of_its_element": {"Cu 3d": 0.051, "Ag 4d": 0.027, "Zn 3d": 0.004}}, "ground_state": {"method": "r²SCAN", "program": "our DFT code", "energy_above_hull_meV_per_atom": 38, "magnetic_order": "none"}, "notes_on_the_results": {"notes": ["Within 1.5 eV of the Fermi level the density of states, per eV and atom and averaged over about 0.1 eV, is highest (0.38) at +1.35 eV. Within 1.5 eV of the Fermi level it is lowest (0.14) at +0.45 eV.", "The rest of the states lies in shells that aren't named, such as most elements' outer s, or in no orbital, as between the atoms. At the Fermi level it is so large that the named shells are a poor description. Most metals' empty p shells aren't projected on, so their neighbours' counts and shares take in part of that weight."]}, "run_times": {"this_property": ["Our DFT code, r²SCAN single point with density of states (13 atoms, 8×8×8 k-mesh, 15×15×15 k-mesh for the density of states): 48 s on 16 vCPUs (Intel Xeon)."]}}